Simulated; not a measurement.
{"material": "amorphous SiO₂/largely crystalline HfO₂ with an oxide layer of 75% La and 25% Li", "family": "dipole layers between amorphous silica and largely crystalline hafnia", "design": {"dopant": "La", "codopant": "Li", "share": 25}, "added_cations_1e14_per_cm2": {"La": 5.44, "Li": 1.81}, "method": "Learned potentials made this structure. NEP89 quenched the two films, and PET-MAD relaxed them, and then, with every mass set to 25 u, melted the middle of the stack at 5000 K, held it at 3200 K for 4.5 ps, cooled it to 1400 K in 9 ps and then to 100 K, and relaxed it. r²SCAN at 500 eV (PAW, Γ point, dipole correction) then relaxed it for up to 12 steps, towards 0.12 eV/Å. Atoms tagged 0 stayed where the potentials put them, and those tagged 2 moved as one body. The undoped stacks' and crystalline oxides' values were calculated beforehand in the DFT code, with the same PAW files. A threshold shift is the vacuum step of a blank, which is the same stack with a layer of HfO₂, less this stack's.", "check_against_measurements": "This method missed its check: for six elements, differences between mean shifts were 0.32 V off, where 0.25 was allowed and predicting no change gives 0.44. That supports a large change's direction, and not its size. The other quantities are unchecked. No measured shift was compared for Li.", "limits": "There is no silicon channel, gate metal or fixed charge, and the layer was put at the interface by hand. The potentials have no explicit long-range electrostatics. PET-MAD's energies favour large dipoles more than r²SCAN's do, so it probably exaggerates differences between layers. The slab's free faces can set its gap. The melt's height is fixed by an assumed volume for each oxide, which the added thickness mostly repeats.", "note": "This is one small glass. Its step scatters from glass to glass by 0.6 to 1.2 V, depending on the layer, so only the mean of many is a prediction. A state's shares are as the DFT code divides it among the atoms, and another division would give other shares.", "zero_of_the_shifts": "The blank only adds HfO₂ to HfO₂, which should shift nothing, yet its vacuum step lies 0.26 ± 0.05 V from that of the stack with no layer, for an unknown cause. So the zero of these shifts is unsure by about that much, and those from the blank were mostly more negative than the measured ones.", "threshold_shift_of_all_cells_V": {"mean": -0.738, "standard_error": 0.068, "cells": 127, "mean_from_the_stack_with_no_layer": -0.471}, "r2SCAN": {"vacuum_step_hafnia_less_silica_eV": -0.877, "slab_gap_eV": 4.376, "highest_filled_state_shares": {"O": 0.93, "Si": 0.05, "Hf": 0.0, "La": 0.0, "Li": 0.02}, "lowest_empty_state_shares": {"O": 0.09, "Si": 0.0, "Hf": 0.06, "La": 0.85, "Li": 0.0}, "threshold_shift_V": -0.54, "largest_force_left_eV_per_angstrom": 0.082, "dopants": {"La": {"effective_coordination_number": 5.12, "oxygen_bond_angstrom": 2.429, "share_of_its_oxygens_on_Si": 0.62, "share_of_its_oxygens_on_Hf": 0.46}, "Li": {"effective_coordination_number": 3.12, "oxygen_bond_angstrom": 1.954, "share_of_its_oxygens_on_Si": 0.83, "share_of_its_oxygens_on_Hf": 0.0}}, "Si_O_Si_bridges": 40, "oxygens_on_one_Si": 16, "O_O_bonds": 0}, "structure_from_the_learned_potentials": {"cell_angstrom": [10.5, 10.5, 29.0], "elements": "O O O O O O Si O O O O O Si Si O O Si O O Si O O Si Si O O O Si O Si Si O O O O O Si O O O Si O O Si Si Si O Si Si Si Si Si O O Si Si O O O O O Si O O Si O O O O O O O Hf O Hf Hf O Hf Hf Hf O Hf O O O O O O O Hf Hf O Hf Hf O O O O Hf O O O Hf O O O O Hf O O O O O Hf O O O Hf Hf Hf O Hf O O O Hf Hf O O O O O O O O O O Hf Hf O O O Hf O La O La O O O La O O La La Li Li O O La O O", "tags": "110111010000111101000011111101010110011010100010111110011111100110000001211121212222122121212111212211212112111221112111122221221122122221211122111111111111111111", "positions_angstrom": [[8.78, 4.092, 10.887], [4.953, 9.766, 16.451], [5.738, 10.232, 6.289], [3.538, 4.37, 17.853], [8.894, 6.264, 16.414], [1.772, 0.195, 12.878], [6.43, 6.566, 7.518], [0.098, 5.977, 11.531], [1.25, 0.537, 7.402], [0.655, 1.933, 5.282], [3.642, 8.702, 6.728], [6.142, 5.999, 9.039], [4.676, 6.118, 9.837], [5.088, 7.973, 12.335], [10.051, 1.365, 9.103], [4.63, 1.35, 10.581], [0.728, 7.141, 7.918], [2.274, 1.948, 9.431], [9.621, 7.134, 5.372], [8.644, 1.46, 8.257], [10.139, 5.967, 7.676], [3.02, 0.403, 5.609], [4.225, 6.789, 15.11], [7.874, 0.993, 12.866], [6.506, 8.693, 11.967], [8.359, 1.482, 11.385], [9.142, 8.128, 11.316], [10.052, 4.466, 11.866], [0.461, 9.756, 5.177], [3.365, 9.416, 16.36], [0.999, 1.764, 8.439], [5.071, 6.656, 11.378], [2.16, 6.698, 7.266], [0.712, 7.458, 9.51], [6.372, 3.199, 11.376], [4.944, 6.432, 6.803], [1.363, 0.512, 5.786], [7.679, 2.487, 9.079], [8.448, 9.963, 13.129], [7.773, 0.113, 8.031], [3.458, 0.776, 9.622], [8.379, 9.39, 5.86], [6.23, 1.054, 12.8], [7.14, 9.61, 6.917], [4.124, 10.233, 6.667], [3.674, 7.267, 7.438], [3.794, 4.84, 9.965], [10.28, 2.947, 6.267], [0.148, 7.506, 11.019], [8.056, 8.495, 12.494], [2.336, 9.571, 11.899], [7.807, 2.806, 10.639], [0.894, 3.596, 11.93], [0.056, 8.493, 7.323], [9.87, 8.713, 5.87], [5.236, 2.053, 11.933], [1.246, 8.34, 11.87], [3.797, 8.914, 12.33], [4.074, 2.637, 12.843], [10.078, 8.457, 15.656], [8.579, 1.858, 13.989], [9.252, 5.818, 6.32], [8.962, 2.128, 6.805], [5.227, 7.315, 13.854], [10.312, 7.116, 16.488], [9.746, 4.379, 5.676], [3.961, 7.389, 9.033], [6.796, 8.162, 7.581], [7.65, 5.815, 6.725], [4.055, 0.388, 8.16], [0.745, 3.134, 7.582], [2.658, 10.084, 10.366], [5.284, 6.711, 22.293], [5.636, 1.859, 16.343], [5.515, 0.632, 17.996], [8.728, 5.707, 18.544], [5.283, 2.827, 23.766], [6.97, 8.487, 19.688], [3.533, 4.123, 23.396], [1.764, 0.444, 18.527], [1.784, 2.828, 23.769], [7.035, 9.374, 23.394], [0.034, 0.344, 22.008], [7.033, 2.873, 21.812], [7.221, 9.74, 17.928], [5.286, 8.079, 23.764], [5.283, 0.02, 23.818], [1.831, 1.735, 20.158], [3.532, 2.872, 21.812], [1.824, 5.637, 18.39], [3.534, 9.374, 23.394], [0.093, 9.795, 18.186], [7.031, 4.123, 23.396], [0.047, 3.145, 19.71], [8.754, 9.511, 19.936], [1.878, 4.219, 19.831], [3.534, 0.345, 22.005], [7.248, 1.81, 18.244], [8.782, 6.71, 22.294], [0.037, 8.124, 21.808], [1.693, 6.946, 20.071], [8.877, 1.733, 20.155], [0.034, 9.371, 23.395], [10.467, 4.611, 18.208], [3.535, 5.596, 22.007], [2.924, 9.249, 17.932], [5.348, 1.75, 20.046], [1.783, 6.709, 22.292], [7.073, 4.517, 18.018], [8.964, 0.756, 16.384], [3.558, 1.502, 18.181], [8.784, 8.078, 23.765], [8.783, 0.02, 23.823], [7.017, 3.15, 19.735], [5.251, 4.284, 19.802], [1.808, 9.554, 20.074], [0.035, 2.871, 21.814], [8.929, 0.49, 18.418], [0.035, 8.462, 19.764], [3.59, 3.018, 19.603], [3.246, 8.058, 15.449], [5.285, 1.46, 22.294], [3.535, 8.123, 21.81], [1.783, 5.269, 23.82], [5.283, 5.269, 23.821], [5.264, 5.761, 18.363], [1.784, 1.46, 22.296], [8.785, 2.829, 23.769], [7.019, 7.101, 18.2], [1.139, 6.18, 16.294], [8.78, 5.269, 23.822], [7.032, 5.596, 22.007], [0.169, 1.812, 18.207], [7.037, 8.124, 21.809], [1.783, 8.078, 23.763], [7.036, 0.348, 22.006], [1.785, 0.019, 23.822], [3.5, 8.311, 19.696], [0.033, 4.123, 23.398], [5.176, 9.519, 19.49], [5.303, 6.999, 20.118], [8.786, 6.977, 20.15], [8.786, 1.461, 22.297], [0.031, 5.596, 22.008], [1.128, 4.854, 14.325], [3.439, 5.468, 14.654], [7.014, 5.232, 13.029], [1.76, 2.875, 14.74], [8.741, 4.248, 19.983], [9.35, 4.642, 13.335], [4.066, 3.094, 15.278], [5.337, 6.515, 16.276], [2.253, 0.061, 16.023], [7.224, 8.157, 16.036], [7.719, 2.795, 15.998], [2.429, 3.838, 10.535], [2.054, 2.126, 12.856], [7.973, 7.398, 13.667], [6.282, 4.056, 14.614], [0.16, 0.215, 14.93], [3.523, 6.838, 18.295], [10.424, 7.198, 18.153]]}, "structure_after_r2SCAN": {"cell_angstrom": [10.5, 10.5, 29.0], "elements": "O O O O O O Si O O O O O Si Si O O Si O O Si O O Si Si O O O Si O Si Si O O O O O Si O O O Si O O Si Si Si O Si Si Si Si Si O O Si Si O O O O O Si O O Si O O O O O O O Hf O Hf Hf O Hf Hf Hf O Hf O O O O O O O Hf Hf O Hf Hf O O O O Hf O O O Hf O O O O Hf O O O O O Hf O O O Hf Hf Hf O Hf O O O Hf Hf O O O O O O O O O O Hf Hf O O O Hf O La O La O O O La O O La La Li Li O O La O O", "tags": "110111010000111101000011111101010110011010100010111110011111100110000001211121212222122121212111212211212112111221112111122221221122122221211122111111111111111111", "positions_angstrom": [[8.94, 3.936, 11.068], [5.91, 9.779, 16.277], [5.738, 10.232, 6.289], [4.365, 4.559, 17.643], [9.682, 6.405, 16.217], [2.087, 0.163, 12.797], [6.43, 6.566, 7.518], [0.126, 5.964, 11.55], [1.25, 0.537, 7.402], [0.655, 1.933, 5.282], [3.642, 8.702, 6.728], [6.142, 5.999, 9.039], [4.66, 6.076, 9.788], [5.315, 7.906, 12.165], [10.058, 1.35, 9.093], [4.609, 1.4, 10.567], [0.728, 7.141, 7.918], [2.267, 1.925, 9.435], [9.621, 7.134, 5.372], [8.644, 1.46, 8.257], [10.139, 5.967, 7.676], [3.02, 0.403, 5.609], [4.851, 6.825, 15.044], [7.852, 0.891, 12.784], [6.756, 8.474, 11.653], [8.33, 1.276, 11.259], [9.422, 8.276, 11.231], [10.248, 4.411, 11.982], [0.461, 9.756, 5.177], [4.306, 9.567, 16.173], [0.999, 1.764, 8.439], [5.053, 6.549, 11.326], [2.16, 6.698, 7.266], [0.826, 7.412, 9.5], [6.478, 3.154, 11.35], [4.944, 6.432, 6.803], [1.363, 0.512, 5.786], [7.759, 2.55, 9.079], [8.356, 9.873, 13.149], [7.773, 0.113, 8.031], [3.47, 0.774, 9.611], [8.379, 9.39, 5.86], [6.208, 0.945, 12.701], [7.14, 9.61, 6.917], [4.124, 10.233, 6.667], [3.674, 7.267, 7.438], [3.785, 4.792, 9.825], [10.28, 2.947, 6.267], [0.338, 7.477, 11.028], [8.25, 8.453, 12.344], [2.573, 9.486, 11.833], [7.918, 2.721, 10.665], [1.139, 3.621, 11.893], [0.056, 8.493, 7.323], [9.87, 8.713, 5.87], [5.308, 2.06, 11.893], [1.528, 8.214, 11.86], [4.072, 8.907, 12.209], [4.251, 2.743, 12.854], [10.752, 8.639, 15.45], [8.538, 1.896, 13.768], [9.252, 5.818, 6.32], [8.962, 2.128, 6.805], [5.632, 7.296, 13.65], [11.066, 7.294, 16.253], [9.746, 4.379, 5.676], [3.961, 7.389, 9.033], [6.796, 8.162, 7.581], [7.65, 5.815, 6.725], [4.055, 0.388, 8.16], [0.745, 3.134, 7.582], [2.739, 10.013, 10.291], [6.165, 6.943, 22.066], [6.412, 1.891, 16.148], [6.417, 0.81, 17.835], [9.566, 5.924, 18.329], [6.164, 3.059, 23.539], [7.869, 8.695, 19.461], [4.415, 4.355, 23.169], [2.658, 0.683, 18.393], [2.665, 3.06, 23.541], [7.916, 9.606, 23.167], [0.915, 0.576, 21.781], [7.915, 3.106, 21.585], [8.113, 9.974, 17.742], [6.168, 8.312, 23.537], [6.165, 0.252, 23.591], [2.717, 1.978, 19.968], [4.413, 3.105, 21.584], [2.67, 5.857, 18.159], [4.415, 9.606, 23.167], [1.005, 10.043, 17.905], [7.913, 4.356, 23.169], [0.91, 3.387, 19.493], [9.661, 9.746, 19.699], [2.74, 4.462, 19.62], [4.415, 0.578, 21.777], [8.1, 2.039, 18.026], [9.663, 6.942, 22.067], [0.918, 8.356, 21.58], [2.544, 7.176, 19.826], [9.76, 1.966, 19.919], [0.915, 9.603, 23.168], [11.322, 4.841, 18.014], [4.416, 5.828, 21.78], [3.816, 9.517, 17.74], [6.215, 1.961, 19.818], [2.665, 6.942, 22.065], [7.911, 4.735, 17.821], [9.796, 1.092, 16.178], [4.404, 1.756, 17.954], [9.666, 8.311, 23.538], [9.665, 0.252, 23.596], [7.874, 3.379, 19.508], [6.102, 4.504, 19.593], [2.673, 9.778, 19.883], [0.916, 3.103, 21.587], [9.804, 0.742, 18.186], [0.909, 8.691, 19.518], [4.45, 3.263, 19.391], [3.977, 8.168, 15.401], [6.166, 1.692, 22.066], [4.416, 8.355, 21.582], [2.665, 5.501, 23.592], [6.165, 5.502, 23.594], [6.127, 5.974, 18.14], [2.665, 1.692, 22.068], [9.666, 3.061, 23.542], [7.857, 7.316, 17.972], [1.878, 6.367, 16.022], [9.661, 5.501, 23.595], [7.914, 5.828, 21.779], [1.092, 2.042, 18.003], [7.919, 8.356, 21.581], [2.665, 8.31, 23.536], [7.918, 0.58, 21.779], [2.666, 0.251, 23.594], [4.38, 8.517, 19.475], [0.914, 4.356, 23.171], [6.056, 9.717, 19.299], [6.173, 7.215, 19.897], [9.644, 7.214, 19.922], [9.667, 1.693, 22.07], [0.913, 5.828, 21.781], [1.75, 4.867, 14.161], [4.023, 5.487, 14.71], [7.22, 5.223, 12.911], [2.1, 2.832, 14.729], [9.594, 4.476, 19.774], [9.692, 4.55, 13.498], [4.592, 2.97, 15.354], [6.115, 6.64, 16.066], [3.392, 0.327, 15.697], [7.998, 8.356, 15.768], [8.42, 3.036, 15.712], [2.447, 3.798, 10.4], [2.392, 2.152, 12.779], [8.325, 7.328, 13.484], [6.634, 4.11, 14.552], [1.109, 0.422, 15.003], [4.376, 7.049, 18.079], [11.238, 7.431, 17.907]]}, "run_times": ["melt and quench of 2 cells with the learned potential PET-MAD, 64 runs (162 atoms): 2,010 to 5,324 s each on 4 vCPUs (AMD EPYC, Intel Xeon).", "r²SCAN relaxation, 127 runs (162 atoms): 122 to 1,111 s each on 16 vCPUs (AMD EPYC, Intel Xeon).", "HSE06 single point, 4 runs (162 atoms): 418 to 564 s each on 16 vCPUs (AMD EPYC)."]}